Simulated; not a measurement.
{"formula": "ZrTi2Co3", "space_group": "P4/mmm", "property": "magnetic moments under pressure", "method": {"name": "r²SCAN, from cells of slightly less and more volume with the shape and atoms relaxed, at 0 K", "program": "dft", "known_error": "In our tests of r²SCAN on three strongly magnetic metals, the net moment's fall with pressure was within 12% of the measured one in two of them, but three times too small in YFe₂, and in 29 crystals whose d ln m/d ln V was 1 or more, another meta-GGA found no magnetic order in half, and typically differed by a factor of two in the rest."}, "notes": ["The remaining notes are on the crystal's structure and ground state.", "r²SCAN puts the magnetic metals Cr, Fe and Co too low in energy beside many of their compounds, so one that has been made can seem unstable, most of all where that element is among its competing phases.", "r²SCAN can give a metal moments that are too large, or that the real one lacks, and can choose the wrong order."], "structure": {"cell": {"a": 3.047, "c": 9.266}, "sites": [["Zr", "1a", 0, 0, 0], ["Ti", "2g", 0, 0, 0.3403], ["Co", "1d", 0.5, 0.5, 0.5], ["Co", "2h", 0.5, 0.5, 0.1892]], "relaxed_in": "r²SCAN", "starting_structure": "a calculated one from the Alexandria database"}, "values": {"log_moment_slope_with_log_volume": 1.97, "hydrostatic_bulk_modulus_GPa": 148}, "ground_state": {"method": "r²SCAN", "program": "dft", "energy_above_hull_meV_per_atom": 24, "magnetic_order": "ferromagnetic"}, "notes_on_the_results": {"notes": ["With 2% less and more volume (steps of 0.02 in ln V), and the shape and atoms relaxed, in the same magnetic order, the pressure changes by +3.08 and −2.82 GPa, which is a bulk modulus of 148 GPa. Each 1% of volume changes a by 0.34% and c by 0.31%.", "The integral of the spin density's size, which is 0.96 μB per atom, changes by −3.88% when squeezed and by +4.01% when stretched, so d ln m/d ln V is 1.97. The net moment changes by 0.000 and −0.001 μB per formula unit."]}, "run_times": {"this_property": ["r²SCAN relaxation in a fixed cell, 5 runs (6 atoms, 1,014 k-points, spin-polarised): from 10 s (1 step) to 23 s (4 steps) on 16 vCPUs (AMD EPYC), summing to 82 s."]}}